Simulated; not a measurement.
{"formula": "SrBi2Al2O7", "space_group": "R32", "property": "refractive index and optical absorption", "method": {"name": "r²SCAN by independent particles, moved to HSE06's gap, without excitons, local fields, phonons or spin–orbit coupling", "program": "dft", "known_error": "In our tests on 54 crystals with direct gaps over 1.2 eV, it missed the refractive index measured below the gap by 3% on average, while Abbe numbers were about a quarter too high, and absorption near the edge was often only half the measured."}, "notes": ["If p, d or f levels of Bi form a band edge, spin–orbit coupling mixes them, which can brighten a weak or forbidden transition, though not one that parity forbids.", "Coordinates of k are in the reciprocal axes of the conventional cell.", "The remaining notes are on the crystal's structure and ground state.", "With spin–orbit coupling a gap in r²SCAN is usually too narrow, so it needn't be nearer the real one than the gap without."], "caution": "Some of these results are doubtful; see the notes after them.", "values": {"refractive_index_at_long_wavelengths": 1.87, "electronic_permittivity": 3.5, "refractive_index_at_589_nm": 1.92, "refractive_index_at_589_nm_by_polarisation": {"across c": 1.95, "along c": 1.85}, "birefringence_at_long_wavelengths": 0.086, "birefringence_at_589_nm": 0.097, "abbe_number": 27, "onset_of_direct_absorption_at_1_per_μm_eV": 4.68, "onset_above_band_gap_eV": 0.09, "onset_of_direct_absorption_at_10_per_μm_eV": 5.08, "direct_absorption_at_589_nm_per_μm": 0, "efficiency_of_an_ideal_solar_cell_0.5_μm_thick_by_direct_absorption_percent": 0.0}, "structure": {"cell": {"a": 5.433, "c": 23.368}, "sites": [["Sr", "3a", 0, 0, 0], ["Bi", "6c", 0, 0, 0.2178], ["Al", "6c", 0, 0, 0.4254], ["O", "3b", 0, 0, 0.5], ["O", "18f", 0.0094, 0.3777, 0.0681]], "relaxed_in": "r²SCAN", "starting_structure": "a calculated one from the Open Quantum Materials Database"}, "ground_state": {"method": "r²SCAN", "program": "dft", "energy_above_hull_meV_per_atom": 63, "magnetic_order": "none"}, "notes_on_the_results": {"notes": ["Every transition is moved up by 0.79 eV, which makes the least direct gap 4.68 eV, as in HSE06. The band gap in HSE06 is 4.59 eV, and without phonons nothing is absorbed between the two.", "The transition across r²SCAN's least direct gap, at a point near k = (0.33, 0.34, 0.1), is weak: its Kane energy 2|p|²/m is 0.36 eV, as a mean over polarisations (0.44 across c and 0.20 along c). The first transition at that point whose mean Kane energy is 1 eV or more lies 1.53 eV higher.", "The polarisations' onsets lie close together: their spread, from where one reaches 1 per μm to where all do, is 0.03 eV.", "Up to 12 eV, the mean ε₂, smoothed by 0.1 eV, has 5 peaks, of which the lowest in energy and the most prominent are 3.9 at 5.6 eV, 3.7 at 6.3 eV, 4.4 at 8.6 eV and 2.5 at 9.9 eV.", "Spin–orbit coupling, which is left out, narrows the least direct gap by 0.13 eV, and may move the onsets by as much.", "The onsets share the error of HSE06's gap. In our tests on crystals other than halides to which it gave 4 to 6 eV, HSE06 missed 14 measured band gaps by 0.4 eV on average, nearly always too narrow, and 28 edges of absorption by as much, either way.", "The remaining notes are on the crystal's structure and ground state.", "Without spin–orbit coupling, a wide gap in r²SCAN of an oxide of Bi is typically within about 10% of the measured edge of absorption."]}, "run_times": {"this_property": ["HSE06 single point with band energies (12 atoms, 36 k-points, bands at 4 k-points): 22 s on 16 vCPUs (AMD EPYC).", "r²SCAN single point with independent-particle optics (12 atoms, 108 k-points, 90 bands, k·p interpolation between the k-points): 30 s on 4 vCPUs (AMD EPYC).", "r²SCAN single point with independent-particle optics (12 atoms, 108 k-points, 1 k-point for the optics, 28 empty bands): 13 s on 4 vCPUs (AMD EPYC).", "Together these used 8.7 vCPU-minutes."]}}